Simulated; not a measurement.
{"formula": "In2F3", "space_group": "C2/m", "property": "Seebeck coefficient against doping and temperature", "of": {"carriers": "electrons"}, "method": {"name": "Boltzmann equation at a constant relaxation time, on r²SCAN's bands with spin–orbit coupling", "program": "The DFT code and BoltzTraP2 26.3.1", "known_error": "In our only tests with gaps over 1 eV in r²SCAN, on three oxides and TiCoSb, whose gaps reach 2.2 eV, it fell short of all 14 measured coefficients, typically by a third."}, "notes": ["BoltzTraP2 interpolated the bands from 423 k-points that symmetry leaves distinct, and misses further points near the edges by about 1 meV.", "Each mass is that of one parabolic band with as many electrons and the same conductivity or Seebeck coefficient.", "The values without an axis are for grains of all orientations side by side. In so low a symmetry the axes are the conductivity's principal ones, which are found anew at each doping and temperature.", "While one sign of carrier conducts, the coefficient depends on how the relaxation time changes with energy, and not on its length. The second set of values has scattering in proportion to the density of states, which in doped crystals missed measurements by more, nearly always falling short, and sometimes had the wrong sign.", "The highest power factor is sought among the dopings of 10¹⁷ to 10²¹ per cm³ that give the coefficient the carriers' own sign, and leave the Fermi level within 0.5 eV of the gap.", "Doping only moves the Fermi level in the static crystal's bands, which is crude at 10²¹ per cm³. Phonon drag and polarons are left out, and whether the crystal can be so doped or so heated isn't calculated.", "The remaining notes are on the crystal's structure and ground state.", "The gap of a halide in r²SCAN is typically 25 to 35% too narrow, by our tests."], "caution": "Some of these results are doubtful; see the notes after them.", "values": {"net_doping_per_cm3": [1e+18, 1e+19, 1e+20, 1e+21], "seebeck_coefficient_microvolt_per_K": {"300 K": [-442, -249, -90, -24], "600 K": [-536, -339, -159, -47], "900 K": [-592, -396, -209, -69]}, "seebeck_coefficient_with_scattering_by_density_of_states_microvolt_per_K": {"300 K": [-390, -201, -57, -19], "600 K": [-480, -284, -108, -28], "900 K": [-532, -335, -150, -35]}, "seebeck_coefficient_by_axis_microvolt_per_K": {"best conducting": {"300 K": [-444, -251, -93, -25], "600 K": [-540, -344, -164, -50], "900 K": [-598, -402, -215, -73]}, "second": {"300 K": [-444, -251, -94, -28], "600 K": [-542, -346, -167, -50], "900 K": [-602, -406, -219, -69]}, "third": {"300 K": [-435, -242, -81, -10], "600 K": [-518, -321, -137, -27], "900 K": [-564, -368, -178, -52]}}, "conductivity_over_relaxation_time_1e18_per_ohm_m_s": {"300 K": [0.043, 0.43, 4.1, 32], "600 K": [0.041, 0.41, 3.9, 31], "900 K": [0.039, 0.39, 3.7, 30]}, "conductivity_over_relaxation_time_by_axis_1e18_per_ohm_m_s": {"best conducting": {"300 K": [0.064, 0.64, 6.2, 53], "600 K": [0.062, 0.62, 6.1, 53], "900 K": [0.06, 0.6, 5.9, 51]}, "second": {"300 K": [0.033, 0.33, 3.3, 31], "600 K": [0.033, 0.33, 3.2, 30], "900 K": [0.032, 0.32, 3.2, 29]}, "third": {"300 K": [0.032, 0.32, 2.8, 10], "600 K": [0.028, 0.28, 2.5, 10], "900 K": [0.024, 0.23, 2.1, 10]}}, "undoped_seebeck_coefficient_microvolt_per_K": {"600 K": -187, "900 K": -135}, "undoped_seebeck_coefficient_with_scattering_by_density_of_states_microvolt_per_K": {"600 K": -688, "900 K": -463}, "undoped_seebeck_coefficient_by_axis_microvolt_per_K": {"best conducting": {"600 K": 45, "900 K": 2}, "second": {"600 K": -318, "900 K": -201}, "third": {"600 K": -781, "900 K": -547}}, "undoped_conductivity_over_relaxation_time_1e18_per_ohm_m_s": {"600 K": 2.1e-05, "900 K": 0.0024}, "undoped_conductivity_over_relaxation_time_by_axis_1e18_per_ohm_m_s": {"best conducting": {"600 K": 3.7e-05, "900 K": 0.0042}, "second": {"600 K": 1.5e-05, "900 K": 0.0018}, "third": {"600 K": 1.1e-05, "900 K": 0.0011}}, "undoped_carriers_of_each_sign_per_cm3": {"600 K": 310000000000000.0, "900 K": 3.6e+16}, "fermi_level_above_the_conduction_band_bottom_eV": {"300 K": [-0.07, 0.0, 0.11, 0.43], "600 K": [-0.19, -0.07, 0.09, 0.42], "900 K": [-0.34, -0.16, 0.05, 0.41]}, "conductivity_mass_in_electron_masses": {"300 K": [0.65, 0.66, 0.69, 0.89], "600 K": [0.69, 0.69, 0.72, 0.91], "900 K": [0.73, 0.73, 0.75, 0.93]}, "seebeck_mass_in_electron_masses": {"300 K": [0.67, 0.67, 0.69, 0.81], "600 K": [0.69, 0.7, 0.72, 0.8], "900 K": [0.73, 0.73, 0.74, 0.79]}, "highest_power_factor_over_relaxation_time_1e10_W_per_m_K2_s": {"300 K": 3.6, "600 K": 10, "900 K": 19}, "doping_at_that_power_factor_per_cm3": {"300 K": 5e+19, "600 K": 2e+20, "900 K": 3e+20}, "seebeck_coefficient_at_that_power_factor_microvolt_per_K": {"300 K": -132, "600 K": -123, "900 K": -131}, "gap_of_these_bands_eV": 1.27}, "structure": {"cell": {"a": 15.227, "b": 4.276, "c": 5.999, "beta": 112.8}, "sites": [["In", "4i", 0.0349, 0, 0.2507], ["In", "4i", 0.2676, 0, 0.7979], ["F", "4i", 0.0874, 0, 0.6434], ["F", "4i", 0.1932, 0, 0.377], ["F", "4i", 0.438, 0, 0.6792]], "relaxed_in": "r²SCAN", "starting_structure": "a calculated one from the Alexandria database"}, "ground_state": {"method": "r²SCAN", "program": "dft", "energy_above_hull_meV_per_atom": 1, "magnetic_order": "none"}, "notes_on_the_results": {"notes": ["The bands have a gap of 1.27 eV, against a gap of 1.28 eV without spin–orbit coupling.", "Within 0.3 eV of their bottom, the conduction bands have minima at the zone-boundary point k = (0, 0, 0.5) (one valley). Here k is in the reciprocal axes of the conventional cell. Valleys with a barrier of under 15 meV between them count as one.", "The undoped values hang on the gap, and the coefficient above all on the assumption that electrons and holes have the same relaxation time. At 600 and 900 K they hold only for a perfect crystal, since a real one's defects can outnumber so few carriers. At 600 K the coefficient can be tens of μV/K off, since the sums count no state over 18 kT from the Fermi level. At 300 K the gap is too wide for the sums to give them."]}, "run_times": {"this_property": ["r²SCAN+SOC single point with band energies, 3 runs (10 atoms, 48 k-points): from 13 s (bands at 70 k-points) to 32 s (bands at 240 k-points) on 16 vCPUs (AMD EPYC), summing to 64 s.", "BoltzTraP2, band interpolation and Boltzmann transport (10 atoms, 3 bands, 423 irreducible k-points): 5 s on 4 vCPUs (Intel Xeon).", "BoltzTraP2, band interpolation and search for valleys (10 atoms, 3 bands, 423 irreducible k-points): 3 s on 4 vCPUs (Intel Xeon).", "Together these used 18 vCPU-minutes."]}}